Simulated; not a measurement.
{"formula": "CsMnBr3", "space_group": "P6_3/mmc", "property": "the elastic constants, and the bulk, shear and Young's moduli", "method": {"name": "small strains, starting from the crystal as relaxed in rVV10", "program": "VASP 6.6.1", "run_in": "rVV10", "as_run": ["VASP strained the relaxed crystal, in rVV10."], "in_general": "The cell is strained slightly along each independent direction, its atoms are relaxed, and the elastic constants are read from the stresses, in the ground state's own method and magnetic order. The moduli are Hill's means for a dense polycrystal at 0 K. They say how a perfect crystal gives at first, and nothing of when it yields or breaks. Our DFT code, VASP or ABINIT gives the forces and stresses, and our own scripts fit the constants to them. Outside our DFT code they also relax the atoms, and they correct VASP's stress for its cutoff."}, "notes": ["VASP strained the relaxed crystal, in rVV10."], "structure": {"cell": {"a": 7.581, "c": 6.407}, "sites": [["Cs", "2c", "1/3", "2/3", 0.25], ["Mn", "2a", 0, 0, 0], ["Br", "6h", 0.8345, 0.669, 0.25]], "relaxed_in": "rVV10", "starting_structure": "a measured one from the Crystallography Open Database"}, "values": {"bulk_modulus_in_GPa": 20, "shear_modulus_in_GPa": 8, "Young's_modulus_in_GPa": 22}, "notes_on_the_results": {"notes": ["Elastic constants in GPa (atoms relaxed under strains of about 1%, x along a and y in the plane of a and b): C₁₁ = 35.3, C₁₂ = 13.8, C₁₃ = 8.9, C₃₃ = 42.1, C₄₄ = 4.5.", "A polycrystal, by Hill's mean: bulk modulus 19.6 GPa, shear modulus 8.3 GPa, Young's modulus 21.8 GPa, Poisson's ratio 0.31."]}, "run_times": {"this_calculation": ["The learned potential PET-OMat, finite-difference Hessian to precondition DFT's relaxation, 5 runs (10 atoms): 9 to 10 s each on 4 vCPUs (Intel Xeon), summing to 48 s.", "VASP, rVV10 relaxation in a fixed cell for the elastic constants, 5 runs (10 atoms, 80 k-points, spin-polarised): from 3.6 min (2 steps) to 9.1 min (3 steps) on 16 vCPUs, summing to 29 min.", "Together these used 7.9 vCPU-hours."]}}